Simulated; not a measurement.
{"formula": "CaLa2Cu2O7", "space_group": "I4/mmm", "property": "relaxed structure and formation energy", "method": {"name": "r²SCAN", "program": "dft", "known_error": "On oxides and halides in our tests, it missed measured formation enthalpies by 0.07 eV per atom and volumes by 1% on average. Its competing phases and elements may have used any of our builds. Put on one zero, their energies agreed within 0.13 meV per atom in nine of ten, but about one magnetic run in fifty ended in another state."}, "notes": ["A learned potential took the relaxation's first steps, and DFT finished it. No distortion of lower symmetry was looked for, except any that an order of spins or orbitals brings, so the crystal may be unstable against one.", "The hull is built from a list of measured and predicted phases of these elements, in the same method. Most of those were relaxed by a learned potential and then loosely by DFT, which in a few left the potential's cell as it was.", "In our tests the cohesive energies of 22 transition metals missed by 0.4 eV per atom on average, and a compound carries its elements' errors in proportion.", "A label such as O1 counts that element's sites, in the structure's order.", "The formation energy is relative to fcc Ca, double hcp La, fcc Cu and O₂ molecules.", "Our list of phases has no other structure of this formula, so none was compared.", "The relaxed crystal is itself among the listed phases, one from the Materials Project.", "Its gap is called direct or indirect in the zone of the magnetic cell, which is twice as large as the crystal's primitive cell and folds its bands.", "r²SCAN can choose the wrong magnetic order, or give one to a crystal that really has none."], "caution": "Some of these results are doubtful; see the notes after them.", "values": {"formation_energy_eV_per_atom": -2.355, "energy_above_hull_meV_per_atom": 70, "cohesive_energy_eV_per_atom": 5.49, "band_gap_eV": 0.22, "gap_is_direct": false, "least_direct_gap_eV": 0.8, "density_g_per_cm3": 6.3, "volume_Å3_per_atom": 12.24, "magnetic_order": "antiferromagnetic", "kind_of_order_is_decided_in_this_method": true, "net_moment_μB_per_formula_unit": 0.0, "dimensions_of_bonding": 3, "is_polar": false, "nearest_neighbours_Å": {"Cu–O": 1.89, "La–O": 2.42, "Ca–O": 2.7}, "neighbours": {"Ca": "12 O (4 at 2.70 and 8 at 2.75 Å) [CaO₁₂ cuboctahedron]", "La": "9 O (1 at 2.42, 4 at 2.50 and 4 at 2.74 Å)", "Cu": "6 O (1 at 1.89, 4 at 1.91 and 1 at 2.19 Å) [CuO₆ octahedron, uneven bonds]", "O1": "2 Cu at 1.89 Å (180° apart) and 4 Ca at 2.70 Å", "O2": "1 Cu at 2.19 Å and 5 La (1 at 2.42 and 4 at 2.74 Å)", "O3": "2 Cu at 1.91 Å (175° apart), 2 La at 2.50 Å and 2 Ca at 2.75 Å"}, "shortest_distances_of_other_pairs_Å": {"La–Cu": 3.19, "Ca–Cu": 3.29, "Ca–La": 3.6, "Cu–Cu": 3.79, "Ca–Ca": 3.81, "La–La": 3.81}, "lowest_mixture_of_other_formulas": [{"formula": "LaCuO3", "space_group": "R-3c", "share_of_atoms": 0.833, "formation_energy_eV_per_atom": -2.266, "structure_is_from": "the Materials Project"}, {"formula": "CaO", "space_group": "Fm-3m", "share_of_atoms": 0.167, "formation_energy_eV_per_atom": -3.219, "structure_is_from": "the Materials Project"}], "energy_above_that_mixture_meV_per_atom": 70}, "structure": {"cell": {"a": 3.813, "c": 20.207}, "sites": [["Ca", "2a", 0, 0, 0], ["La", "4e", 0, 0, 0.1781], ["Cu", "4e", 0, 0, 0.4063], ["O", "2b", 0, 0, 0.5], ["O", "4e", 0, 0, 0.2977], ["O", "8g", 0, 0.5, 0.0979]], "relaxed_in": "r²SCAN", "before_relaxation": {"source": "a calculated one from the Alexandria database", "space_group": "I4/mmm", "cell": {"a": 3.834, "c": 20.498}, "sites": [["Ca", "2a", 0, 0, 0], ["La", "4e", 0, 0, 0.179], ["Cu", "4e", 0, 0, 0.4058], ["O", "2b", 0, 0, 0.5], ["O", "4e", 0, 0, 0.2956], ["O", "8g", 0, 0.5, 0.0993]]}}, "notes_on_the_results": {"notes": ["Through its 12 O, Ca shares faces with 4 Ca, 2 La and 8 Cu, and corners with 4 Ca and 8 La. Through its 9 O, La shares faces with 1 Ca, 4 La and 4 Cu, edges with 4 La, and corners with 4 Ca, 4 La and 1 Cu. Through its 6 O, Cu shares faces with 4 Ca and 4 La, and corners with 1 La and 5 Cu (Cu–O–Cu 175 to 180°).", "Without a U, the gap in r²SCAN of a compound with moments on an open d shell can be several times too narrow."]}, "run_times": {"relaxation_and_ground_state": ["The learned potential PET-MAD, first guess at the structure, which DFT may not use (12 atoms): 12 s on 4 vCPUs (AMD EPYC).", "r²SCAN single point, 8 runs (12 atoms): from 9 s (243 k-points, light settings) to 23 s (243 k-points, spin-polarised, light settings) on 4 vCPUs (AMD EPYC), summing to 1.8 min.", "r²SCAN single point, 7 runs (24 atoms, spin-polarised): from 11 s (100 k-points, light settings) to 17 s (189 k-points) on 16 vCPUs (AMD EPYC), summing to 95 s.", "r²SCAN relaxation, 6 runs (spin-polarised): from 14 s (12 atoms, 256 k-points, 6 steps) to 21 s (12 atoms, 256 k-points, 7 steps) on 16 vCPUs (AMD EPYC), summing to 1.7 min.", "r²SCAN single point with band energies, 3 runs (24 atoms, 189 k-points, spin-polarised): from 25 s (bands at 41 k-points) to 38 s (bands at 101 k-points) on 16 vCPUs (AMD EPYC), summing to 92 s.", "Together these used 86 vCPU-minutes."]}}